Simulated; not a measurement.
{"formula": "V2MoSn", "space_group": "P4/mmm", "property": "orbital make-up of the electronic states", "method": {"name": "r²SCAN, with Löwdin's projections of the states", "program": "our DFT code", "known_error": "In our tests on 61 crystals, our DFT code and VASP agreed within 0.05 eV on a centre and 1 point on a share nine times in ten, but another choice of orbitals often changes a share by 10 to 60% of itself, and typically moves a centre by 0.1 eV, or by 0.3 for an early metal's d and 0.7 for a metal's p."}, "notes": ["Our DFT code projects the states on free atoms' orbitals, made orthogonal by Löwdin's method, and our own script averages over energy, so counts and shares are approximate.", "A shell's centre is the mean energy of the middle 80% of its filled states, over all its element's atoms, and its marks are the means around their 10% and 90% points. Its count includes its share of the bonds, so a formally empty shell has one too.", "Energies are from the Fermi level, and states are counted down to −17 eV. A shell may have gaps between its marks, so its centre is a mean and needn't be a level. Weight in a distant band can pull a mark far out, and the centre too.", "Densities of states are of both spins, and are converged to about 5%, except beside narrow peaks and in dips. Those at the Fermi level are averaged over about 0.1 eV, so beside a steep edge they take in its tail.", "The rest of the states lies in shells that aren't named, such as most elements' outer s, or in no orbital, as between the atoms. Most metals' empty p shells aren't projected on, so their neighbours' counts and shares take in part of that weight.", "These states are calculated without spin–orbit coupling, which would split Sn 5p.", "The remaining notes are on the crystal's structure and ground state.", "r²SCAN puts grey tin, the reference for Sn, about 0.1 eV per atom too far below white tin, the metal (against the real difference in Mehl et al., arXiv:2010.07168). So a metal's formation energy can be about 0.1 eV too high for each Sn atom, as our fit to measured intermetallics also finds, with a wide scatter. That changes its energy above the hull only where elemental Sn is a competing phase."], "caution": "The crystal's structure or ground state is in some doubt; see the notes after the results.", "values": {"filled_shells": {"V 3d": {"electrons_per_atom": 4.0, "centre_eV": -1.95, "lower_mark_eV": -4.1, "upper_mark_eV": -0.4}, "Mo 4d": {"electrons_per_atom": 5.4, "centre_eV": -2.69, "lower_mark_eV": -4.2, "upper_mark_eV": -1.3}, "Sn 5s": {"electrons_per_atom": 1.3, "centre_eV": -8.68, "lower_mark_eV": -10.7, "upper_mark_eV": -4.7}, "Sn 5p": {"electrons_per_atom": 3.0, "centre_eV": -3.9, "lower_mark_eV": -7.1, "upper_mark_eV": -1.5}}, "states_at_the_fermi_level_per_eV_per_atom": 0.59, "mean_states_per_eV_per_atom_in_ranges_from_the_fermi_level": {"−1.5 to 0 eV": 0.7, "−0.3 to 0 eV": 0.55, "0 to 0.3 eV": 0.83, "0 to 1.5 eV": 1.2}, "shares_at_the_fermi_level_percent": {"V 3d": 80, "Mo 4d": 10, "Sn 5p": 4, "the rest": 5}, "states_at_the_fermi_level_per_eV_per_atom_of_its_element": {"V 3d": 0.94, "Mo 4d": 0.24, "Sn 5s": 0.01, "Sn 5p": 0.095}}, "structure": {"cell": {"a": 3.287, "c": 5.83}, "sites": [["V", "2g", 0, 0, 0.2223], ["Mo", "1c", 0.5, 0.5, 0], ["Sn", "1d", 0.5, 0.5, 0.5]], "relaxed_in": "r²SCAN", "starting_structure": "a calculated one from the Alexandria database"}, "ground_state": {"method": "r²SCAN", "program": "our DFT code", "energy_above_hull_meV_per_atom": 107, "magnetic_order": "ferromagnetic", "kind_of_order_is_decided_in_this_method": false}, "notes_on_the_results": {"notes": ["Within 1.5 eV of the Fermi level the density of states, per eV and atom and averaged over about 0.1 eV, is highest (1.62) at +1.40 eV. Within 1.5 eV of the Fermi level it is lowest (0.53) at −0.15 eV.", "The remaining notes are on the crystal's structure and ground state.", "The magnetic order is undecided, since the lowest states are too close to rank with confidence. DFT often gives a metal weak moments that the real one lacks, so this one's may not be real."]}, "run_times": {"this_property": ["Our DFT code, r²SCAN single point with density of states (4 atoms, 726 k-points, 4,400-point k-mesh for the density of states, spin-polarised): 43 s on 4 vCPUs (Intel Xeon)."]}}